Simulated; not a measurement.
{"formula": "C6H4Ag2N2O5", "space_group": "P2_1/c", "property": "point defect", "of": {"defect": "N vacancy", "site": ["N", "4e", 0.255, 0.1981, 0.6834]}, "method": {"name": "HSE06 supercell at one k-point, with the atoms held where r²SCAN+rVV10 left them after a search in PBEsol, and corrected for its size", "program": "VASP 6.6.1, with our DFT code for the band gap and the permittivities, and pydefect 0.10.1 for the correction", "known_error": "Seven anion vacancies' levels were 0.5 eV from measured ones on average."}, "notes": ["Only the nearest neighbours are listed, so longer bonds may be left out.", "The remaining notes are on the crystal's structure and ground state.", "r²SCAN+rVV10 puts Cu's and Ag's filled d levels too high, so such a compound's gap is typically 0.6 to 1.1 eV too narrow, and can close."], "caution": "Some of these results are doubtful; see the notes after them.", "values": {"host_band_gap_eV": 2.9, "stable_charges": [0, -1], "transition_levels": [{"charges": "0/-1", "above_valence_band_eV": 0.66, "below_conduction_band_eV": 2.24}]}, "structure": {"cell": {"a": 7.328, "b": 15.986, "c": 7.134, "beta": 113.2}, "sites": [["Ag", "4e", 0.0212, 0.1107, 0.4673], ["Ag", "4e", 0.2587, 0.604, 0.8402], ["C", "4e", 0.0412, 0.1891, 0.9873], ["C", "4e", 0.2276, 0.2194, 0.1588], ["C", "4e", 0.352, 0.0697, 0.2712], ["C", "4e", 0.3712, 0.1639, 0.285], ["C", "4e", 0.4225, 0.1697, 0.8276], ["C", "4e", 0.4347, 0.7247, 0.5473], ["O", "4e", 0.0121, 0.1112, 0.9759], ["O", "4e", 0.0681, 0.7423, 0.6337], ["O", "4e", 0.1827, 0.5153, 0.2465], ["O", "4e", 0.2732, 0.0374, 0.3819], ["O", "4e", 0.424, 0.0315, 0.1638], ["N", "4e", 0.255, 0.1981, 0.6834], ["N", "4e", 0.4616, 0.6927, 0.068], ["H", "4e", 0.1632, 0.5072, 0.372], ["H", "4e", 0.3259, 0.5241, 0.2868], ["H", "4e", 0.2993, 0.7031, 0.4263], ["H", "4e", 0.442, 0.1026, 0.8461]], "relaxed_in": "r²SCAN+rVV10", "starting_structure": "a measured one from the Crystallography Open Database"}, "ground_state": {"method": "r²SCAN+rVV10", "program": "our DFT code", "energy_above_hull_meV_per_atom": 235, "magnetic_order": "none"}, "notes_on_the_results": {"notes": ["Charges from +3 to −1 were calculated, in a supercell of 228 atoms whose images lie 12.1 Å apart. There, at one mean-value k-point, away from Γ, VASP relaxed twelve defect structures with PBEsol, and then, with r²SCAN+rVV10, the best at each charge that the defect held. A relaxation stops, often at its first step in the second functional, once it is predicted to gain under 4 meV more in the first or 8 meV in the second, and that gain is counted. One that runs out of steps may have up to 50 meV left. The size correction (after Kumagai and Oba) uses a static permittivity taken as 5.9 to 6.5 by axis. In our DFT code's perturbation theory with r²SCAN a polar vibration is too near zero in frequency to fix the permittivity, and that vibration is taken as real and very soft. Of two sites it is on the one that is lowest at a charge of +1, by 0.28 eV in PBEsol. Its other charges were started only there, and on another site its levels may differ.", "VASP then ran HSE06 on two of the defect's structures and on the perfect cell, with the atoms held. Those are the states that were stable in r²SCAN or might become so, and the hybrid hasn't tested any other charge. The valence-band top is the perfect cell's highest level, moved by r²SCAN's step from its k-point to the true top, and the gap of 2.9 eV is HSE06's by our DFT code.", "As the Fermi level rises through the gap, the defect's charge goes from 0 to −1. (0/−1) lies 0.66 eV above the valence-band top and 2.24 eV below the conduction-band bottom. No positive state was found to be stable in the gap.", "Counting from the valence-band top, the study from r²SCAN+rVV10's energies, in the same gap, has (0/−1) not settled.", "At a charge of 0, with one unpaired electron and 48% of the atoms' spin on two C, one H atom nearby moves 1.3 Å towards the site, and then has 1 C at 1.09 Å, and two C have formed a bond of 1.41 Å. At a charge of −1, one H atom nearby moves 1.3 Å towards the site, and then has 1 C at 1.08 Å, and two C have formed a bond of 1.43 Å.", "At a charge of 0, HSE06 leaves a force of 1.8 eV/Å, net of any in the perfect cell, on an atom, so that state might gain up to some tenths of an eV by relaxing.", "Not every starting structure settled in the search for a distortion that traps a hole at a charge of −1, so a lower state at a charge of 0 may have been missed.", "HSE06 often makes so wide a gap too narrow, by a few tenths of an eV or, in the widest, by over 2 eV, so levels may lie further from one edge or both than is given, and one just inside the true gap may be missed.", "The remaining notes are on the crystal's structure and ground state.", "Its volume ends 7% smaller than in the measured structure from which it began."]}, "run_times": {"this_property": ["Our DFT code, r²SCAN single point, 2 runs (76 atoms): 12 s (16 k-points) and 37 s (60 k-points) on 16 vCPUs (AMD EPYC).", "Our DFT code, r²SCAN single point with band energies, 3 runs (76 atoms): from 24 s (24 k-points, bands at 4 k-points) to 32 s (16 k-points, bands at 49 k-points) on 16 vCPUs (AMD EPYC), summing to 81 s.", "Our DFT code, HSE06 single point with band energies (76 atoms, 12 k-points, bands at 2 k-points): 6.3 min on 32 vCPUs (AMD EPYC).", "Our DFT code, r²SCAN DFPT Γ-point phonons, permittivity and Born charges with their ground state (76 atoms, 20 k-points, further k-points of its own for the field's response): 24 min on 16 vCPUs (AMD EPYC).", "Our DFT code, r²SCAN DFPT Γ-point phonons with their ground state (76 atoms, 84 k-points): 37 min on 16 vCPUs (Intel Xeon).", "pydefect, finite-size charge corrections, 35 runs: 2 to 5 s each on 4 vCPUs, summing to 2.1 min.", "Its runs, timed or not, include those on the perfect crystal, and the semilocal search for the defect's structures."]}}